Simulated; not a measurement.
{"formula": "Ba10Ge7O3", "space_group": "P-6m2", "property": "orbital make-up of the electronic states", "method": {"name": "r²SCAN, with Löwdin's projections of the states", "program": "our DFT code", "known_error": "In our tests on 61 crystals, our DFT code and VASP agreed within 0.05 eV on a centre and 1 point on a share nine times in ten, but another choice of orbitals often changes a share by 10 to 60% of itself, and typically moves a centre by 0.1 eV, or by 0.3 for an early metal's d and 0.7 for a metal's p."}, "notes": ["Our DFT code projects the states on free atoms' orbitals, made orthogonal by Löwdin's method, and our own script averages over energy, so counts and shares are approximate.", "A shell's centre is the mean energy of the middle 80% of its filled states, over all its element's atoms, and its marks are the means around their 10% and 90% points. Its count includes its share of the bonds, so a formally empty shell has one too.", "What a shell has below the lowest energy that is counted, as in the 2s bands of N, O and F, is left out, so its count can be short.", "Energies are from the Fermi level, and states are counted down to −12 eV, or −17 for Ba 5p and Ge 4s. A shell may have gaps between its marks, so its centre is a mean and needn't be a level. Weight in a distant band can pull a mark far out, and the centre too.", "Densities of states are of both spins, and are converged to about 5%, except beside narrow peaks and in dips. Those at the Fermi level are averaged over about 0.1 eV, so beside a steep edge they take in its tail.", "The rest of the states lies in shells that aren't named, such as most elements' outer s, or in no orbital, as between the atoms. Most metals' empty p shells aren't projected on, so their neighbours' counts and shares take in part of that weight.", "The empty d shell of Ba is projected on for the shares, and not for the counts.", "The d shell of Ba is wide enough to take in part of the neighbours' states, so its weight at the Fermi level can be too high.", "These states are calculated without spin–orbit coupling, which would split Ba 5p."], "structure": {"cell": {"a": 11.904, "c": 5.016}, "sites": [["Ba", "1a", 0, 0, 0], ["Ba", "3j", 0.2097, 0.7903, 0], ["Ba", "3j", 0.7884, 0.2116, 0], ["Ba", "3k", 0.4979, 0.5021, 0.5], ["Ge", "1d", "1/3", "2/3", 0.5], ["Ge", "6m", 0.2095, 0.0005, 0.5], ["O", "3j", 0.5315, 0.4685, 0]], "relaxed_in": "r²SCAN", "starting_structure": "a calculated one from the Materials Project"}, "values": {"filled_shells": {"Ba 5p": {"electrons_per_atom": 5.9, "centre_eV": -13.76, "lower_mark_eV": -14.3, "upper_mark_eV": -13.1}, "Ge 4s": {"electrons_per_atom": 1.6, "centre_eV": -7.85, "lower_mark_eV": -10.2, "upper_mark_eV": -4.3}, "Ge 4p": {"electrons_per_atom": 3.4, "centre_eV": -1.66, "lower_mark_eV": -5.0, "upper_mark_eV": -0.5}, "O 2p": {"electrons_per_atom": 5.3, "centre_eV": -3.1, "lower_mark_eV": -3.5, "upper_mark_eV": -2.6}}, "states_at_the_fermi_level_per_eV_per_atom": 0.37, "mean_states_per_eV_per_atom_in_ranges_from_the_fermi_level": {"−1.5 to 0 eV": 0.53, "−0.3 to 0 eV": 0.27, "0 to 0.3 eV": 0.4, "0 to 1.5 eV": 0.36}, "shares_at_the_fermi_level_percent": {"Ba 5d": 48, "Ge 4p": 32, "O 2p": 2, "Ge 4s": 1, "the rest": 18}, "states_at_the_fermi_level_per_eV_per_atom_of_its_element": {"Ba 5d": 0.35, "Ge 4s": 0.01, "Ge 4p": 0.34, "O 2p": 0.04}}, "ground_state": {"method": "r²SCAN", "program": "our DFT code", "energy_above_hull_meV_per_atom": 46, "magnetic_order": "none"}, "notes_on_the_results": {"notes": ["Within 1.5 eV of the Fermi level the density of states, per eV and atom and averaged over about 0.1 eV, is highest (0.96) at −0.75 eV. It stays above half of that from −0.93 to −0.48 eV. Within 1.5 eV of the Fermi level it is lowest (0.24) at +1.10 eV."]}, "run_times": {"this_property": ["Our DFT code, r²SCAN single point with density of states, 2 runs (20 atoms, 112 k-points, 637-point k-mesh for the density of states): 91 s to 1.7 min each on 16 vCPUs (AMD EPYC).", "Of these, the runs added for the analysis of the shells (methods run: r²SCAN) used 27 vCPU-minutes.", "Of these, the runs added for the analysis of the Fermi level (methods run: r²SCAN) used 24 vCPU-minutes.", "A calculation may also rest on runs that weren't added for it."]}}